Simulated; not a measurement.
{"formula": "V2O2(OH)3", "space_group": "Cm", "property": "band gap", "method": {"name": "HSE06, without phonons or spin–orbit coupling", "program": "dft", "known_error": "In our tests on seven magnetic oxides of Ti or V, HSE06's gap was 0.9 to 2.2 eV wider than the measured one."}, "notes": ["Whether the gap is direct is judged in the zone of the magnetic cell, which is twice as large as the crystal's primitive cell and folds its bands.", "Excitations within a partly filled d shell can absorb light far below this gap.", "The remaining notes are on the crystal's structure and ground state.", "r²SCAN+U+rVV10 can choose the wrong magnetic order, or give one to a crystal that really has none."], "structure": {"cell": {"a": 12.123, "b": 2.996, "c": 4.757, "beta": 99.38}, "sites": [["V", "2a", 0, 0, 0], ["V", "2a", 0.2746, 0, 0.8092], ["O", "2a", 0.1286, 0, 0.9129], ["O", "2a", 0.437, 0, 0.7314], ["O", "2a", 0.5245, 0, 0.2831], ["O", "2a", 0.7321, 0, 0.5197], ["O", "2a", 0.8333, 0, 0.051], ["H", "2a", 0.4635, 0, 0.5402], ["H", "2a", 0.6049, 0, 0.3817], ["H", "2a", 0.7744, 0, 0.3575]], "relaxed_in": "r²SCAN+U+rVV10 (U = 1 eV on V)", "starting_structure": "a calculated one from the Materials Project"}, "values": {"band_gap_eV": 2.57, "gap_type": "indirect", "least_direct_gap_eV": 2.67, "sizes_of_the_largest_moments_within_atomic_spheres_μB": {"V": 1.4, "O": 0.19}}, "ground_state": {"method": "r²SCAN+U+rVV10", "program": "dft", "energy_above_hull_meV_per_atom": 6, "band_gap_eV": 1.36, "magnetic_order": "antiferromagnetic"}, "run_times": {"this_property": ["HSE06 single point with band energies (20 atoms, 48 k-points, bands at 6 k-points, spin-polarised): 1.7 min on 16 vCPUs (Intel Xeon)."]}}